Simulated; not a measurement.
{"material": "amorphous SiO₂/largely crystalline HfO₂ with an oxide layer of Mo, at 3.6×10¹⁴ cations/cm²", "family": "thinner and thicker dipole layers between amorphous silica and largely crystalline hafnia", "design": {"dopant": "Mo", "codopant": null, "share": 50, "cations": 4}, "added_cations_1e14_per_cm2": {"Mo": 3.63}, "method": "Learned potentials made this structure. NEP89 quenched the two films, and PET-MAD relaxed them, and then, with every mass set to 25 u, melted the middle of the stack at 5000 K, held it at 3200 K for 4.5 ps, cooled it to 1400 K in 9 ps and then to 100 K, and relaxed it. r²SCAN at 500 eV (PAW, Γ point, dipole correction) then relaxed it for up to 12 steps, towards 0.12 eV/Å. Atoms tagged 0 stayed where the potentials put them, and those tagged 2 moved as one body. The undoped stacks' and crystalline oxides' values were calculated beforehand in the DFT code, with the same PAW files. A threshold shift is the vacuum step of a blank, which is the same stack with a layer of HfO₂, less this stack's. The blank's layer has as many cations as this one. What HSE06 adds to the blank is taken from a blank with eight. No cell was tested for whether bonds still join the silica to the hafnia.", "check_against_measurements": "At this dose the method failed its check. With La, Al and Y, mean shifts from the blank were 0.165 V off, where predicting no shift gives 0.166, though the three came out in the measured order. From the stack with no layer, which wasn't the check's zero, they were 0.05 V off. The measured values were interpolated or scaled from other doses, and the other elements and quantities are unchecked at this one. No measured shift was compared for Mo.", "limits": "There is no silicon channel, gate metal or fixed charge, and the layer was put at the interface by hand. The potentials have no explicit long-range electrostatics. PET-MAD's energies favour large dipoles more than r²SCAN's do, so it probably exaggerates differences between layers. The slab's free faces can set its gap. The melt's height is fixed by an assumed volume for each oxide, which the added thickness mostly repeats.", "note": "This is one small glass. Its step scatters from glass to glass by 0.6 to 1.2 V, depending on the layer, so only the mean of many is a prediction. A state's shares are as the DFT code divides it among the atoms, and another division would give other shares.", "zero_of_the_shifts": "The blank only adds HfO₂ to HfO₂, which should shift nothing, yet its vacuum step lies 0.21 ± 0.05 V from that of the stack with no layer, for an unknown cause. So the zero of these shifts is unsure by about that much, and those from the blank were mostly more negative than the measured ones. This layer's mean shift is negative from the blank and positive from the stack with no layer, so the calculation doesn't show which way it moves a threshold.", "left_out_of_the_mean_because": "the gap was under 0.2 eV", "r2SCAN": {"vacuum_step_hafnia_less_silica_eV": -3.274, "slab_gap_eV": 0.043, "highest_filled_state_shares": {"O": 0.95, "Si": 0.05, "Hf": 0.0, "Mo": 0.0}, "lowest_empty_state_shares": {"O": 0.37, "Si": 0.0, "Hf": 0.05, "Mo": 0.58}, "threshold_shift_V": 2.214, "largest_force_left_eV_per_angstrom": 0.286, "dopants": {"Mo": {"effective_coordination_number": 4.21, "oxygen_bond_angstrom": 1.808, "share_of_its_oxygens_on_Si": 0.05, "share_of_its_oxygens_on_Hf": 0.79}}, "Si_O_Si_bridges": 46, "oxygens_on_one_Si": 4, "O_O_bonds": 0}, "structure_from_the_learned_potentials": {"cell_angstrom": [10.5, 10.5, 29.0], "elements": "O O Si O O O O Si Si O O Si O O O Si O O Si Si Si O O Si O O O Si O O Si Si O O O O O Si Si O O O Si Si O O Si O O Si O O O O O O O O O Si O Si Si O O O O Si Si O O Si Hf O O O Hf Hf O O O Hf O Hf O Hf Hf O O Hf Hf O O O O Hf O O O O Hf Hf O Hf Hf O O O O O O O O O Hf Hf Hf Hf O O O O O Hf O O Hf O O O O Hf O O O Hf Hf O O O Hf O O O O Mo Mo O O O O O O Mo O Mo O O O O", "tags": "1000101110101100011011011111001100111011010100010001010111100101000010001122121211112122222221222112121221121122111212221221111111121222112212211111111111111111", "positions_angstrom": [[10.029, 2.275, 11.167], [0.514, 7.755, 8.204], [7.578, 5.099, 6.243], [5.448, 2.96, 7.597], [10.459, 10.028, 10.879], [6.96, 9.418, 6.026], [9.761, 7.656, 12.183], [9.395, 3.104, 12.391], [2.574, 0.598, 9.554], [1.35, 4.02, 5.659], [1.219, 9.395, 13.006], [0.034, 3.964, 6.643], [1.229, 1.469, 9.512], [3.881, 9.996, 13.122], [3.249, 5.728, 5.889], [6.077, 6.374, 8.497], [7.47, 6.648, 5.669], [9.941, 6.149, 10.029], [10.318, 1.006, 10.179], [3.808, 7.034, 6.653], [5.056, 4.959, 10.865], [9.365, 4.739, 12.171], [5.039, 7.69, 5.824], [7.914, 0.557, 12.498], [1.218, 5.983, 12.021], [5.358, 0.165, 10.817], [7.884, 0.328, 10.884], [4.959, 3.429, 13.338], [6.71, 7.757, 7.93], [0.316, 5.029, 7.834], [6.609, 0.912, 9.935], [2.608, 9.498, 12.152], [4.504, 6.445, 8.027], [2.979, 3.756, 7.73], [8.09, 2.183, 12.817], [2.694, 0.22, 11.118], [5.625, 3.591, 14.842], [4.164, 3.02, 8.554], [10.138, 6.121, 11.642], [9.13, 10.136, 13.089], [4.05, 3.232, 5.406], [2.021, 6.21, 9.575], [5.555, 2.891, 5.991], [10.233, 9.236, 12.292], [9.461, 0.794, 8.837], [3.743, 1.508, 8.963], [9.966, 0.881, 7.307], [6.618, 2.47, 10.083], [0.534, 10.145, 6.995], [2.902, 4.169, 6.139], [2.411, 9.718, 8.734], [6.06, 5.983, 10.071], [6.595, 4.036, 5.479], [5.705, 4.294, 12.194], [0.008, 2.388, 7.031], [6.526, 0.035, 13.16], [3.38, 5.896, 15.684], [3.83, 5.816, 11.477], [2.754, 8.099, 11.382], [0.559, 6.25, 8.845], [9.084, 4.483, 6.077], [5.123, 0.397, 12.405], [1.488, 8.949, 7.649], [4.362, 3.905, 9.876], [8.576, 0.774, 6.497], [6.12, 1.372, 5.816], [6.996, 5.216, 7.778], [7.029, 0.372, 6.752], [2.464, 6.518, 11.11], [2.605, 8.134, 6.763], [6.599, 0.377, 8.376], [6.583, 7.89, 6.305], [3.495, 0.225, 15.686], [5.242, 3.92, 17.429], [6.572, 5.553, 23.586], [1.653, 0.305, 21.78], [4.25, 3.862, 19.347], [2.764, 9.052, 22.062], [5.276, 6.902, 13.939], [9.43, 3.804, 21.581], [3.444, 3.855, 13.791], [3.801, 3.886, 15.728], [0.252, 8.643, 19.112], [9.269, 3.767, 19.44], [4.13, 2.055, 23.55], [4.677, 0.376, 19.475], [0.178, 0.302, 23.167], [4.183, 0.306, 21.586], [9.378, 2.055, 23.541], [2.767, 2.055, 22.07], [8.014, 5.552, 22.058], [9.377, 5.558, 23.537], [6.573, 9.048, 23.586], [5.509, 2.264, 19.325], [1.321, 2.053, 23.594], [5.428, 0.3, 23.171], [4.18, 3.802, 21.587], [3.454, 0.297, 17.885], [3.114, 9.105, 19.947], [6.899, 3.801, 21.779], [4.364, 7.403, 19.48], [5.427, 7.3, 23.164], [2.97, 5.594, 19.867], [5.428, 3.801, 23.172], [8.016, 2.052, 22.064], [0.687, 3.362, 19.102], [6.707, 8.979, 16.344], [1.65, 3.803, 21.78], [8.164, 5.485, 19.929], [0.472, 5.793, 20.188], [9.428, 7.302, 21.575], [6.9, 0.302, 21.776], [0.918, 0.492, 18.729], [7.904, 7.326, 18.108], [1.853, 2.057, 17.962], [0.175, 3.803, 23.169], [6.921, 5.464, 18.018], [2.764, 5.555, 22.064], [1.32, 5.556, 23.588], [9.432, 0.307, 21.579], [2.691, 2.159, 16.069], [4.178, 7.3, 21.58], [6.573, 2.049, 23.59], [9.653, 0.069, 19.496], [8.685, 1.876, 19.839], [5.496, 5.639, 19.385], [2.0, 9.075, 18.064], [5.731, 8.881, 19.271], [3.038, 2.131, 19.778], [1.791, 9.842, 16.283], [9.964, 5.363, 18.056], [0.175, 7.302, 23.161], [8.352, 9.007, 19.979], [1.647, 7.303, 21.769], [4.13, 9.051, 23.536], [8.014, 9.052, 22.056], [6.405, 2.178, 17.212], [3.628, 7.831, 17.76], [6.898, 7.302, 21.769], [1.322, 9.05, 23.586], [9.459, 7.184, 19.5], [9.379, 9.054, 23.532], [4.128, 5.556, 23.542], [0.139, 2.621, 16.713], [7.799, 3.665, 18.0], [7.239, 9.187, 17.912], [1.28, 5.321, 18.637], [5.166, 1.226, 16.056], [2.701, 4.101, 17.849], [8.875, 4.559, 15.603], [4.785, 1.902, 12.831], [8.767, 10.117, 17.691], [4.227, 8.874, 15.469], [4.686, 7.134, 15.488], [1.496, 6.801, 17.77], [9.409, 2.961, 15.482], [6.428, 0.398, 18.276], [8.015, 1.913, 15.906], [5.983, 6.435, 16.564], [10.241, 2.895, 13.822]]}, "structure_after_r2SCAN": {"cell_angstrom": [10.5, 10.5, 29.0], "elements": "O O Si O O O O Si Si O O Si O O O Si O O Si Si Si O O Si O O O Si O O Si Si O O O O O Si Si O O O Si Si O O Si O O Si O O O O O O O O O Si O Si Si O O O O Si Si O O Si Hf O O O Hf Hf O O O Hf O Hf O Hf Hf O O Hf Hf O O O O Hf O O O O Hf Hf O Hf Hf O O O O O O O O O Hf Hf Hf Hf O O O O O Hf O O Hf O O O O Hf O O O Hf Hf O O O Hf O O O O Mo Mo O O O O O O Mo O Mo O O O O", "tags": "1000101110101100011011011111001100111011010100010001010111100101000010001122121211112122222221222112121221121122111212221221111111121222112212211111111111111111", "positions_angstrom": [[10.018, 2.32, 11.124], [0.514, 7.755, 8.204], [7.578, 5.099, 6.243], [5.448, 2.96, 7.597], [10.455, 10.058, 10.91], [6.96, 9.418, 6.026], [9.774, 7.67, 12.191], [9.416, 3.131, 12.372], [2.597, 0.582, 9.569], [1.35, 4.02, 5.659], [1.193, 9.431, 13.039], [0.034, 3.964, 6.643], [1.254, 1.451, 9.574], [3.934, 9.91, 13.153], [3.249, 5.728, 5.889], [6.077, 6.374, 8.497], [7.47, 6.648, 5.669], [9.946, 6.154, 10.039], [10.313, 1.019, 10.176], [3.808, 7.034, 6.653], [5.039, 4.982, 10.825], [9.343, 4.764, 12.192], [5.039, 7.69, 5.824], [7.906, 0.588, 12.503], [1.203, 5.952, 12.039], [5.4, -0.068, 10.722], [7.887, 0.347, 10.901], [5.036, 3.253, 13.122], [6.71, 7.757, 7.93], [0.316, 5.029, 7.834], [6.594, 0.86, 9.925], [2.584, 9.474, 12.195], [4.504, 6.445, 8.027], [2.979, 3.756, 7.73], [8.166, 2.188, 12.854], [2.776, 0.171, 11.142], [5.946, 3.136, 14.493], [4.164, 3.02, 8.554], [10.131, 6.132, 11.647], [9.084, 10.121, 13.111], [4.05, 3.232, 5.406], [2.014, 6.215, 9.596], [5.555, 2.891, 5.991], [10.211, 9.255, 12.307], [9.461, 0.794, 8.837], [3.743, 1.508, 8.963], [9.966, 0.881, 7.307], [6.457, 2.385, 10.148], [0.534, 10.145, 6.995], [2.902, 4.169, 6.139], [2.411, 9.718, 8.734], [6.05, 6.017, 10.075], [6.595, 4.036, 5.479], [5.73, 4.246, 12.083], [0.008, 2.388, 7.031], [6.463, 0.128, 13.127], [4.272, 5.592, 15.663], [3.83, 5.813, 11.521], [2.714, 8.071, 11.449], [0.559, 6.25, 8.845], [9.084, 4.483, 6.077], [5.094, 0.324, 12.242], [1.488, 8.949, 7.649], [4.311, 3.963, 9.842], [8.576, 0.774, 6.497], [6.12, 1.372, 5.816], [6.996, 5.216, 7.778], [7.029, 0.372, 6.752], [2.452, 6.492, 11.132], [2.605, 8.134, 6.763], [6.599, 0.377, 8.376], [6.583, 7.89, 6.305], [4.318, -0.223, 15.451], [6.134, 3.422, 17.252], [7.523, 5.072, 23.522], [2.604, -0.176, 21.716], [5.22, 3.448, 19.204], [3.715, 8.571, 21.998], [6.087, 6.44, 13.746], [10.381, 3.323, 21.518], [3.649, 3.713, 13.876], [4.425, 3.533, 15.662], [1.153, 8.186, 19.04], [10.137, 3.303, 19.395], [5.08, 1.574, 23.487], [5.506, -0.137, 19.4], [1.128, -0.179, 23.104], [5.134, -0.175, 21.522], [10.329, 1.574, 23.478], [3.718, 1.574, 22.007], [8.965, 5.072, 21.994], [10.328, 5.077, 23.474], [7.524, 8.567, 23.523], [6.347, 1.788, 19.243], [2.272, 1.572, 23.53], [6.379, -0.181, 23.107], [5.131, 3.321, 21.523], [4.26, -0.163, 17.851], [4.017, 8.631, 19.886], [7.85, 3.32, 21.716], [5.274, 6.881, 19.386], [6.378, 6.819, 23.101], [3.913, 5.12, 19.81], [6.379, 3.32, 23.108], [8.966, 1.571, 22.0], [1.542, 2.896, 18.961], [7.53, 8.509, 16.335], [2.601, 3.322, 21.717], [9.097, 5.028, 19.9], [1.413, 5.325, 20.157], [10.378, 6.821, 21.511], [7.851, -0.179, 21.713], [1.7, 0.063, 18.515], [8.808, 6.851, 18.018], [2.773, 1.586, 17.927], [1.126, 3.322, 23.106], [7.928, 4.977, 17.687], [3.715, 5.074, 22.001], [2.27, 5.075, 23.524], [10.382, -0.174, 21.516], [3.5, 1.676, 16.025], [5.129, 6.82, 21.517], [7.523, 1.568, 23.527], [10.523, -0.409, 19.408], [9.592, 1.393, 19.823], [6.451, 5.191, 19.118], [2.902, 8.606, 17.958], [6.641, 8.355, 19.245], [3.911, 1.679, 19.71], [2.725, 9.313, 16.154], [10.82, 4.952, 18.039], [1.126, 6.822, 23.098], [9.256, 8.513, 19.913], [2.598, 6.822, 21.706], [5.081, 8.57, 23.473], [8.965, 8.571, 21.993], [7.218, 1.642, 17.208], [4.55, 7.413, 17.685], [7.849, 6.821, 21.705], [2.272, 8.569, 23.523], [10.37, 6.694, 19.426], [10.33, 8.573, 23.468], [5.079, 5.075, 23.478], [0.912, 2.558, 16.44], [8.652, 3.106, 18.051], [8.103, 8.684, 17.895], [2.171, 4.842, 18.59], [5.989, 0.726, 16.055], [3.608, 3.649, 17.798], [9.197, 4.402, 15.896], [4.627, 1.825, 12.498], [9.591, 9.684, 17.633], [5.171, 8.491, 15.247], [5.598, 6.739, 15.316], [2.423, 6.297, 17.697], [9.978, 2.885, 15.494], [7.269, -0.109, 18.293], [8.798, 1.607, 15.826], [6.908, 5.992, 16.347], [10.427, 2.963, 13.728]]}, "run_times": ["melt and quench of 2 cells with the learned potential PET-MAD, 64 runs (160 atoms): 2,015 to 5,347 s each on 4 vCPUs (AMD EPYC, Intel Xeon).", "r²SCAN relaxation, 128 runs (160 atoms): 120 to 696 s each on 16 vCPUs (AMD EPYC, Intel Xeon).", "HSE06 single point, 4 runs (160 atoms): 704 to 788 s each on 16 vCPUs (AMD EPYC, Intel Xeon)."]}